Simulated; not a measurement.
{"formula": "Pd3Pt4Ge", "space_group": "I4/mmm", "property": "electric field gradients and quadrupole couplings", "method": {"name": "r²SCAN", "program": "our DFT code", "known_error": "These runs use's own PAW data, which differ from the ground state's."}, "notes": ["The gradients are for atoms at rest. Vzz is the tensor's principal value of largest size. A coupling is the size of eQVzz/h, for the isotope's tabulated quadrupole moment Q (Stone, IAEA, INDC(NDS)-0833, 2021). A site's number counts its element's sites in the structure's order.", "Spin–orbit coupling is left out, which can move the gradients at and beside Pt. In our tests it moved some heavy elements' by next to nothing, and Bi's in Bi₂Se₃ by over half.", "We haven't compared a gradient at Pt with measurement, so the known error doesn't cover it."], "caution": "Some of these results are doubtful; see the notes after them.", "structure": {"cell": {"a": 3.958, "c": 15.328}, "sites": [["Pd", "2a", 0, 0, 0], ["Pd", "4e", 0, 0, 0.248], ["Pt", "8g", 0, 0.5, 0.121], ["Ge", "2b", 0, 0, 0.5]], "relaxed_in": "r²SCAN", "starting_structure": "a calculated one from the Alexandria database"}, "values": {"sites": {"Pd1": {"Vzz_1e21_V_per_m2": -4.64, "asymmetry": 0.0, "isotope": "105Pd", "quadrupole_coupling_size_MHz": 74.0, "highest_NQR_line_MHz": 22.2}, "Pd2": {"Vzz_1e21_V_per_m2": 1.02, "asymmetry": 0.0, "isotope": "105Pd", "quadrupole_coupling_size_MHz": 16.3, "highest_NQR_line_MHz": 4.89}, "Pt": {"Vzz_1e21_V_per_m2": -7.49, "asymmetry": 0.02, "Vzz_axis": "at right angles to c"}, "Ge": {"Vzz_1e21_V_per_m2": -2.09, "asymmetry": 0.0, "isotope": "73Ge", "quadrupole_coupling_size_MHz": 9.92, "highest_NQR_line_MHz": 1.65}}}, "ground_state": {"method": "r²SCAN", "program": "our DFT code", "energy_above_hull_meV_per_atom": 61, "magnetic_order": "none"}, "notes_on_the_results": {"notes": ["Among the atoms of Pt, Vzz lies along 2 different directions.", "By Löwdin's projections in our DFT code, Pt's d orbitals hold 9.00 electrons, and dxy + dx²−y² − (dxz + dyz)/2 − dz² is +0.03, with z along the axis of Vzz. These counts move charge from anions to cations, so they compare only between sites with like neighbours, and to about 0.03 electron. A positive imbalance makes Vzz more positive, but uneven p orbitals, which aren't counted, often outweigh it.", "The gradient at Pd1, Pd2 and Pt is what is left of large parts that cancel. In our repeats of gradients over 0.3 × 10²¹ V/m² that passed our other checks, our DFT code's and VASP's sizes differed by over a quarter at 3 of 36 sites of Pd.", "At Pd1, Pd2 and Ge, a coarser mesh of k-points may change the gradient by up to a quarter, or by 0.04 × 10²¹ V/m² where it is small."]}, "run_times": {"this_property": ["Our DFT code, r²SCAN single point with electric field gradients (8 atoms, 3,456 k-points): 67 s on 4 vCPUs (Intel Xeon).", "Our DFT code, r²SCAN single point with electric field gradients on a coarser k-mesh as a check (8 atoms, 1,728 k-points): 99 s on 4 vCPUs (Intel Xeon).", "Our DFT code, r²SCAN single point (8 atoms, 800 k-points): 25 s on 4 vCPUs (AMD EPYC).", "Together these used 13 vCPU-minutes."]}}